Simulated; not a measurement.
{"step": "star-C4* → CCC* + C*", "abbreviations": {"star-C4": "three bare carbon atoms around a fourth, C4"}, "face": "tetragonal MoSi₂(112)", "about": "Part of a survey of atoms and small clusters of C, B, Si and P, some with N or O, which a precursor or co-reactant might leave in the thermal atomic layer deposition of MoSi2 on itself. The slab was cut from the crystal at rev-vdW-DF2's lattice (a = 3.215, c = 7.867 Å), and is 8.3 Å thick, with its lowest 57% of atoms held and Si outermost. In rev-vdW-DF2 it had the lowest surface energy of 19 endings of 9 low-index faces that aren't polar, each in its smallest cell, at chemical potentials midway between those of the film's equilibria with its two neighbouring solids. In rev-vdW-DF2's tests of this slab with Cl, CO and an adatom, a finer k-mesh than the energies' moved an energy of adsorption by up to 0.02 eV (1.8%), a wider cell (where the site was the same) by 0.03 eV (2.3%), and more held layers by 0.09 eV (7.4%), where the percentages are of those energies' mean size. Its outer atoms shift off their symmetric places, in patterns that lie within 0.02 eV a cell of one another. The film is taken to be this form of the crystal, though it may grow in another, or be amorphous.", "method": "Plane-wave PAW DFT in our DFT code. rev-vdW-DF2 made the structures and vibrations, from starts that learned potentials proposed, and r²SCAN+rVV10, optB88-vdW and RPBE are single points on those structures. optB88-vdW is close kin to rev-vdW-DF2, so their agreement shows little, and RPBE has no dispersion, so it binds large fragments too weakly. A star marks what is adsorbed. Each fragment is alone in its cell on a clean face, where a film that grows is crowded and rough. Energies are electronic, with no zero-point energy unless they say so. The slab is Mo24Si60, with its lowest 48 atoms held, in a cell of 1.24 nm² by 22.5 Å, with a dipole correction. Its k-mesh is 2×2 shifted for structures and 3×3 for energies, which are extrapolated from a Gaussian smearing of 0.2 eV. Each energy had a search for lower electronic states. rev-vdW-DF2's also tested for a magnet, and the other methods have spin only where it found one. Wavenumbers are with the slab held still, so by the reduced mass the stretch of a bond to one of its atoms is too low, by up to about half where that atom is much the lighter. Reactants and products are each at their lowest found, and apart, from runs that aren't among those timed here. Atoms count as bonded within 1.22 times the sum of their covalent radii plus 0.1 Å, and hollows of different stacking aren't told apart.", "search": "The learned potential PET-MAD began 18 scans and 40 guesses with the bonds half made, and refined the lowest, which it also tried at 24 other places. Another learned potential climbed from 32 copies of the lowest tops. DFT tried 2 of the lowest paths, and a lower one may exist. Moves between sites and conformers are taken to be faster than the step. One calculator jumped between all these structures, which is the likely cause of any warning on its trajectory's energy.", "known_errors": ["Against 15 barriers of small molecules on Ru, Rh, Ir and NiAl, derived from measurements (three are those of functionals that match molecular beams, one of them RPBE), the mean absolute error was 0.41 eV (46% of the mean size) in rev-vdW-DF2, 0.50 (55%) in r²SCAN+rVV10, 0.35 (39%) in optB88-vdW and 0.16 (18%) in RPBE. On average rev-vdW-DF2 put the 7 from the gas 0.56 eV (77%) too low, the 5 splittings on the surface 0.29 eV (31%) too low and the 3 recombinations 0.28 eV (22%) too high. In rev-vdW-DF2, 29 differences between them of over 0.2 eV (0.87 on average) were 58% off, and 86% had the right sign. So rev-vdW-DF2 missed our pass mark (0.2 eV and 25%, with differences under 50% off and 85% right in sign). RPBE met it. Trends between faces are barely tested. No measured case had a halogen, a precursor or a large ligand, or was on Mo or a silicide.", "No measured case had B, Si, P, a bare cluster or a C–C scission, and the error in an energy of formation grows with each atom.", "A random 162 steps were searched again on PET-MAD alone, about three times as hard and from another seed. In rev-vdW-DF2 its top was over 0.1 eV lower (about 14% of a typical barrier) in 24, and that much higher in 11. Only 10 of the lower ones were converged saddles that lead to the products, and those were at most 0.5 eV lower.", "As a test of the program alone, VASP made r²SCAN+rVV10 single points on the same structures for 1099 steps of smaller fragments without spin. Its barriers differed from our DFT code's by a mean 0.004 eV (0.6% of their mean size), and by at most 0.03."], "outcome": "The top is a saddle that was converged on DFT's forces, with a negative curvature along its mode. DFT relaxations from its two sides gave the structures before and after it. Those could stop at 0.05 eV/Å, so either may be a shelf and no true minimum.", "top_above_the_reactants_eV": {"rev-vdW-DF2": 0.96, "r²SCAN+rVV10": 0.82, "optB88-vdW": 0.9, "RPBE": 0.82, "range": "0.14 eV, 16% of their mean size (0.14 eV without RPBE)"}, "reaction_energy_eV": {"rev-vdW-DF2": -0.22, "r²SCAN+rVV10": -0.38, "optB88-vdW": -0.31, "RPBE": -0.38, "range": "0.16 eV, 50% of their mean size (0.16 eV without RPBE)", "signs": "agree"}, "rates": {"about": "By transition-state theory, at kT/h over the highest in free energy of the top and the two sides, with no tunnelling, diffusion or count of equivalent paths. Where two fragments meet, a constant is per site, and is to be multiplied by both coverages. The adsorbate's atoms vibrate harmonically on a rigid slab, with imaginary modes and those under 50 cm⁻¹ raised to that, which understates the entropy of what is loosely bound.", "°C": [200, 300, 400], "forward": {"rev-vdW-DF2_zero_point_change_to_the_top_eV": -0.06, "rev-vdW-DF2_prefactor_over_the_top_at_300_°C_per_s": "2.9e+13", "log10_rate_constant_per_s": {"rev-vdW-DF2": [3.8, 5.6, 6.8], "r²SCAN+rVV10": [5.3, 6.8, 7.9], "optB88-vdW": [4.5, 6.1, 7.3], "RPBE": [5.3, 6.8, 7.9], "range": [1.5, 1.2, 1.1], "range_without_RPBE": [1.5, 1.2, 1.1]}}, "backward": {"rev-vdW-DF2_zero_point_change_to_the_top_eV": -0.03, "rev-vdW-DF2_prefactor_over_the_top_at_300_°C_per_s": "6.9e+12", "log10_rate_constant_per_s": {"rev-vdW-DF2": [0.5, 2.7, 4.2], "r²SCAN+rVV10": [0.3, 2.5, 4.0], "optB88-vdW": [0.2, 2.4, 4.0], "RPBE": [0.2, 2.5, 4.0], "range": [0.3, 0.3, 0.2], "range_without_RPBE": [0.3, 0.3, 0.2]}}}, "in_rev-vdW-DF2": {"apart": {"star-C4*": "C to 1 Mo and 2 Si (×3); C to 1 Mo and 1 Si", "C*": "C to 1 Mo and 2 Si", "CCC*": "C to 1 Mo and 2 Si; C to 1 Mo; C to 1 Mo and 1 Si"}, "along_the_path": {"before": {"eV_against_the_top_on_the_structures_mesh": -0.85, "parting_C2–C3_Å": 1.49, "bonded": "C to 1 Mo and 1 Si; C to 1 Mo; C to 1 Mo and 2 Si (×2)"}, "top": {"eV_against_the_top_on_the_structures_mesh": 0.0, "parting_C2–C3_Å": 2.14, "bonded": "C to 1 Mo and 1 Si; C to 1 Mo; C to 1 Mo and 2 Si (×2)"}, "after": {"eV_against_the_top_on_the_structures_mesh": -0.18, "parting_C2–C3_Å": 2.65, "bonded": "C to 1 Mo and 1 Si; C to 1 Mo; C to 1 Mo and 2 Si (×2)"}}, "at_the_top": {"bonds_to_the_slab_Å": {"C1–Si(s)": [1.76], "C1–Mo(s)": [2.48], "C2–Mo(s)": [2.25], "C3–Si(s)": [1.74, 1.81], "C3–Mo(s)": [2.44], "C4–Si(s)": [1.82, 1.87], "C4–Mo(s)": [2.4]}, "own_bonds_Å": {"C1–C2": 1.29, "C2–C4": 1.41}, "bader_charge_e": -4.38, "bader_charges_e": {"C1": -0.88, "C2": -0.24, "C3": -1.85, "C4": -1.42}, "work_function_eV": {"clean": 4.58, "with_it": 4.74}, "d_band_centre_of_the_bonded_atoms_when_clean_eV": -0.28, "largest_move_of_a_slab_atom_Å": 0.57, "wavenumbers_cm-1": "370i 202 309 341 441 489 531 598 761 903 1126 1727", "structure_Å": "C1 0.00 0.00 1.19; C2 0.70 1.09 1.20; C3 2.73 0.67 0.68; C4 0.92 2.38 0.70; Mo(s) 0.96 0.67 -0.99; Si(s) -1.06 -0.84 0.07; Si(s) 3.47 -0.45 -0.43; Si(s) 2.75 2.44 0.31; Si(s) -0.15 3.34 -0.42"}}, "doubts": ["Some of these results are doubtful; see the notes after them."], "notes_on_the_results": {"doubts": ["star-C4* moves an atom of the slab by 0.91 Å, so it doesn't simply lie on the face as that was cut.", "C* moves distant atoms of the slab by up to 0.43 Å, so its energy may include a change of the face itself.", "CCC* moves distant atoms of the slab by up to 0.52 Å, so its energy may include a change of the face itself.", "The top moves distant atoms of the slab by up to 0.51 Å, so its energy may include a change of the face itself."]}, "run_times": ["a search for a fragment's poses with the learned potential PET-MAD (88 atoms): 608 s on 16 vCPUs (AMD EPYC).", "a search for a step's saddles with the learned potential PET-MAD (88 atoms): 615 s on 16 vCPUs (AMD EPYC).", "rev-vdW-DF2 search for a saddle and its ends in our DFT code, with the learned potential PET-MAD choosing the steps (88 atoms): 471 s on 16 vCPUs (AMD EPYC).", "rev-vdW-DF2 relaxation of a slab in our DFT code (84 atoms): 23 s on 16 vCPUs (AMD EPYC).", "rev-vdW-DF2 single point on a slab in our DFT code, with a search for lower electronic states, 3 runs (84 to 88 atoms): 14 to 161 s each on 16 vCPUs (AMD EPYC).", "r²SCAN+rVV10 single point on a slab in our DFT code, with a search for lower electronic states, 2 runs (84 to 88 atoms): 67 to 142 s each on 16 vCPUs (AMD EPYC, Intel Xeon).", "optB88-vdW single point on a slab in our DFT code, with a search for lower electronic states, 2 runs (84 to 88 atoms): 36 to 55 s each on 16 vCPUs (AMD EPYC, Intel Xeon).", "RPBE single point on a slab in our DFT code, with a search for lower electronic states, 2 runs (84 to 88 atoms): 15 to 64 s each on 16 vCPUs (AMD EPYC, Intel Xeon).", "searches for saddles and their ends with a learned potential, and not DFT (88 atoms): 21 s on one shared H100.", "rev-vdW-DF2 force constants of an adsorbate by finite differences in our DFT code (88 atoms): 1,007 s on 16 vCPUs (Intel Xeon)."]}